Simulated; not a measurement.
{"series": "Knocking atoms off Si₀.₅Ge₀.₅(100)-(2×1), with one Cl on each dimer atom, along the normal", "what_changes": "the kicked atoms", "about": "These values are gathered from the members' own records, and the series may have further members that aren't given here. A pair of members is compared in the methods that have both. The methods disagree on it if two put it in opposite orders, each by more than any stated margin, and it's otherwise too close to tell if one is within that margin. Signs are counted likewise. A percentage is null where the mean size is within the margin. Agreement between methods doesn't show that they're right.", "quantities": [{"quantity": "the least kick that takes it off, in eV", "methods_and_checks": ["Molecular dynamics in r²SCAN in VASP, on few k-points, with each threshold found to within 3%. Where surfaces are compared, each has one site, chosen for its few bonds to the host, and beside a foreign atom if any is. It needn't be the easiest site. A group's atoms all get the same velocity, and the threshold for a recoil of just one of them could be quite different. A sample was searched again in other functionals. Three thresholds in r²SCAN were checked against electron-beam damage. A threshold's largest part is the energy to free an atom, which was checked by 24 elements' cohesive energies, without zero-point or spin–orbit terms. In r²SCAN those are a mean of 0.36 eV (6%) off, and the differences between elements 0.51 eV (25%), of which 94% have the right sign. The three thresholds meet the marks that were set beforehand, and those differences miss theirs, of 20%. Neither check has a surface of this sort, so it's unchecked."], "members": [{"member": "Cl from atom 75, with 1 bond to Ge", "r²SCAN": 3.93}, {"member": "Cl from atom 76, with 1 bond to Si", "r²SCAN": 5.14}, {"member": "GeCl from atom 49, with 3 bonds to Si", "r²SCAN": 7.8}, {"member": "GeCl from atom 51, with 3 bonds to Ge and Si", "r²SCAN": 6.81}, {"member": "GeCl from atom 55, with 3 bonds to Ge and Si", "r²SCAN": 7.3}, {"member": "SiCl from atom 50, with 3 bonds to Ge and Si", "r²SCAN": 7.75}, {"member": "SiCl from atom 52, with 3 bonds to Ge", "r²SCAN": 7.35}, {"member": "SiCl from atom 54, with 3 bonds to Ge and Si", "r²SCAN": 8.49}]}, {"quantity": "the frozen removal energy, in eV", "methods_and_checks": ["In VASP, on few k-points. The energy to take the kicked atoms far away with every atom frozen, theirs and the slab's, as single points on the r²SCAN structure. The slab and the free atoms are each neutral, and each the lowest that a few starting spins led to. The other methods start from r²SCAN's electronic states, and only rVV10 has long-range dispersion. Nothing relaxes, so it's more than a desorption energy. It can't be measured."], "members": [{"member": "Cl from atom 75, with 1 bond to Ge", "r²SCAN": 3.55, "r²SCAN+rVV10": 3.67, "PBEsol": 3.8, "RPBE": 3.27, "HSE06": 3.54}, {"member": "Cl from atom 76, with 1 bond to Si", "r²SCAN": 4.08, "r²SCAN+rVV10": 4.2, "PBEsol": 4.34, "RPBE": 3.79, "HSE06": 4.07}, {"member": "GeCl from atom 49, with 3 bonds to Si", "r²SCAN": 5.43, "r²SCAN+rVV10": 5.71, "PBEsol": 5.38, "RPBE": 4.48, "HSE06": 5.47}, {"member": "GeCl from atom 51, with 3 bonds to Ge and Si", "r²SCAN": 5.07, "r²SCAN+rVV10": 5.34, "PBEsol": 5.0, "RPBE": 4.05, "HSE06": 5.11}, {"member": "GeCl from atom 55, with 3 bonds to Ge and Si", "r²SCAN": 5.26, "r²SCAN+rVV10": 5.53, "PBEsol": 5.19, "RPBE": 4.27, "HSE06": 5.3}, {"member": "SiCl from atom 50, with 3 bonds to Ge and Si", "r²SCAN": 5.78, "r²SCAN+rVV10": 6.05, "PBEsol": 5.67, "RPBE": 4.8, "HSE06": 5.83}, {"member": "SiCl from atom 52, with 3 bonds to Ge", "r²SCAN": 5.61, "r²SCAN+rVV10": 5.88, "PBEsol": 5.48, "RPBE": 4.58, "HSE06": 5.65}, {"member": "SiCl from atom 54, with 3 bonds to Ge and Si", "r²SCAN": 6.01, "r²SCAN+rVV10": 6.28, "PBEsol": 5.91, "RPBE": 5.09, "HSE06": 6.05}], "agreement": {"margin": 0.1, "all methods": {"on_each_member's_sign": {"agree": 8, "disagree": 0}, "on_each_pair's_order": {"agree": 27, "disagree": 0, "too_close_to_tell": 1}}, "r²SCAN+rVV10 against r²SCAN": {"on_each_member's_sign": {"agree": 8, "disagree": 0}, "on_each_pair's_order": {"agree": 28, "disagree": 0}, "mean_difference": 0.234, "mean_absolute_difference_as_percent_of_the_mean_size": 4.6, "mean_absolute_difference_in_changes_between_members_as_percent_of_their_mean_size": 6.8}, "PBEsol against r²SCAN": {"on_each_member's_sign": {"agree": 8, "disagree": 0}, "on_each_pair's_order": {"agree": 27, "disagree": 0, "too_close_to_tell": 1}, "mean_difference": -0.0025, "mean_absolute_difference_as_percent_of_the_mean_size": 2.5, "mean_absolute_difference_in_changes_between_members_as_percent_of_their_mean_size": 17.0}, "RPBE against r²SCAN": {"on_each_member's_sign": {"agree": 8, "disagree": 0}, "on_each_pair's_order": {"agree": 27, "disagree": 0, "too_close_to_tell": 1}, "mean_difference": -0.808, "mean_absolute_difference_as_percent_of_the_mean_size": 15.8, "mean_absolute_difference_in_changes_between_members_as_percent_of_their_mean_size": 33.2}, "HSE06 against r²SCAN": {"on_each_member's_sign": {"agree": 8, "disagree": 0}, "on_each_pair's_order": {"agree": 28, "disagree": 0}, "mean_difference": 0.0288, "mean_absolute_difference_as_percent_of_the_mean_size": 0.7, "mean_absolute_difference_in_changes_between_members_as_percent_of_their_mean_size": 2.4}}}]}